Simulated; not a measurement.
{"formula": "CsPbI3", "space_group": "Pnma", "property": "Bader charges", "method": {"name": "r²SCAN+rVV10, with Bader's analysis of the density", "program": "our DFT code", "known_error": "In our tests on over 100 crystals, our DFT code's and VASP's mean charges of an element differed by 0.01 e in the median, and by about 0.3 e at most, in perchlorates, where our DFT code's match a calculation with all the electrons."}, "notes": ["Sites are numbered by element in the order of the structure's list, and are given only where an element's atoms differ by 0.05 e or more.", "A Bader charge is not an oxidation state: in a salt it's usually smaller, and in an alloy it also counts how the atoms share the space.", "Our own script averages the atoms' charges, and gives any maximum of the density on a bond between two like atoms of a non-metal or metalloid to those atoms.", "The values leave out spin–orbit coupling.", "The remaining notes are on the crystal's structure and ground state.", "Without spin–orbit coupling, the gap in r²SCAN+rVV10 of a halide of Tl or Pb is typically about 10% too narrow.", "With spin–orbit coupling a gap in r²SCAN+rVV10 is usually too narrow, so it needn't be nearer the real one than the gap without."], "caution": "The crystal's structure or ground state is in some doubt; see the notes after the results.", "structure": {"cell": {"a": 10.448, "b": 4.789, "c": 17.746}, "sites": [["Cs", "4c", 0.0836, 0.25, 0.1715], ["Pb", "4c", 0.3396, 0.25, 0.9391], ["I", "4c", 0.1999, 0.25, 0.7862], ["I", "4c", 0.3385, 0.25, 0.5022], ["I", "4c", 0.4669, 0.25, 0.1142]], "relaxed_in": "r²SCAN+rVV10", "starting_structure": "a measured one from the Crystallography Open Database"}, "values": {"mean_charges_e": {"Cs": 0.82, "Pb": 1.01, "I": -0.61}, "charges_of_unlike_sites_e": {"I1": -0.65, "I2": -0.61, "I3": -0.57}, "mean_basin_volumes_Å3": {"Cs": 39.6, "Pb": 27.2, "I": 51.8}}, "ground_state": {"method": "r²SCAN+rVV10", "program": "our DFT code", "energy_above_hull_meV_per_atom": 0, "magnetic_order": "none"}, "notes_on_the_results": {"notes": ["The remaining notes are on the crystal's structure and ground state.", "Another structure of this formula, a measured one (COD 4127359) in space group Pnma too but with its atoms arranged differently, lies 26 meV per atom above the crystal.", "The ground state's band edges weren't searched for again with spin–orbit coupling, so its gap with that may be too wide."]}, "run_times": {"this_property": ["Our DFT code, r²SCAN+rVV10 single point with Bader charges (20 atoms, 48 k-points): 28 s on 16 vCPUs (AMD EPYC)."]}}